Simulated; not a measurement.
{"material": "amorphous Si₆₃Mg₃₇ oxide", "family": "silicate glasses and oxynitrides", "design": {"base": "Si", "second": "Mg", "second_percent": 37, "third": null, "third_percent": 0, "fourth": null, "fourth_percent": 0, "nitrogen": 0}, "nominal_atomic_percent": {"Mg": 14.07, "O": 61.98, "Si": 23.95}, "method": "One cell of this glass, which learned potentials quenched from the melt and DFT then relaxed. One cell's values scatter about the glass's. Springs kept the hot anions from pairing. So fast a quench leaves more disorder than a real glass has, and the composition may really crystallise or unmix. VASP then calculated the cells in r²SCAN+rVV10 at one k-point, without spin. A cell counts as relaxed if no force is over 0.15 eV/Å. A learned potential proposes how the ions follow a strain or a field, and directions in which it slides are pinned. That can leave one cell's modulus a fifth too high. The moduli are Voigt's averages, an upper bound. Neighbours are counted within 1.32 times the cation's usual distance to its three nearest anions, and their means are over the cations. The mean bond length averages each kind of bond's median. The formation energy is from the elements' crystals and molecules, whose runs had their own cutoff and k-meshes, with no correction. The electrons' responses are plain r²SCAN's. The spectrum is of independent electrons on a finer mesh, with the empty bands raised by HSE06's shift. Tauc's line is fitted where α is 30,000 to 200,000 per cm, and no gap is given where it ends well below the cells' lowest transitions. The index is at 633 nm, from ε∞ in a finite field, with that spectrum's dispersion.", "check_against_measurements": {"summary": "Against measurements on dense films and bulk glasses of oxides and oxynitrides, this method's mean error, and its root-mean-square error in a change, were: density 1% low and 5% (45 cases); Young's modulus 18% low and 21% (29 cases); index 1% high and 3% (34 cases); dielectric constant κ 3% low and 37% (76 cases); Tauc gap 13% low and 23% (31 cases, and 1 with no value). Over amorphous materials of all sorts, they were 1% high and 2% for 50 bond lengths, and 1% high and 13% for 53 coordination numbers. No formation energy or thermal conductivity was compared.", "properties": {"density": {"bar": "met", "least_change_taken_as_resolved": "12%"}, "Young's modulus": {"bar": "missed, with an error in a change of 21% (23% among films), against a bar of 11% and 64% for predicting no change", "least_change_taken_as_resolved": "26%"}, "refractive index": {"bar": "missed, with an error in a change of 4.1% among films, against a bar of 3.5% and 19% for predicting no change", "least_change_taken_as_resolved": "7%"}, "dielectric constant κ": {"bar": "missed, with an error in a change of 37% (45% among films), against a bar of 15% and 90% for predicting no change", "least_change_taken_as_resolved": "45%"}, "Tauc gap": {"bar": "missed, with an error in a change of 23%, against a bar of 9% and 39% for predicting no change", "least_change_taken_as_resolved": "26%"}, "mean bond length": {"bar": "missed, with an error in a change of 2.7% among films, against a bar of 2% and 22% for predicting no change", "least_change_taken_as_resolved": "4%"}, "mean coordination number": {"bar": "missed, with an error in a change of 13% (15% among films), against a bar of 10% and 69% for predicting no change", "least_change_taken_as_resolved": "17%"}}}, "atoms_in_the_cell": {"Mg": 14, "O": 62, "Si": 24}, "density_g_per_cm3": 2.706, "youngs_modulus_gpa": 92.035, "mean_coordination": 4.342, "mean_bond_length_angstrom": 1.797, "formation_energy_ev_per_atom": -2.983, "static_dielectric_constant": 5.812, "refractive_index": 1.571, "tauc_gap_ev": 6.303, "bulk_modulus_gpa": 64.336, "shear_modulus_gpa": 36.476, "electronic_dielectric_constant": 2.437, "hse06_gap_between_levels_at_gamma_ev": 5.97, "failures": [], "structure_from_the_learned_potential": {"cubic_cell_side_angstrom": 10.737, "positions_angstrom": {"Mg": [[3.183, 5.448, 4.689], [6.08, 6.922, 1.86], [7.845, 10.33, 2.102], [9.964, 9.685, 7.393], [7.852, 5.798, 3.976], [7.807, 7.907, 10.066], [3.5, 4.635, 1.698], [8.913, 2.883, 0.723], [2.854, 10.099, 1.675], [10.315, 2.304, 8.478], [10.246, 8.81, 1.736], [1.308, 0.126, 9.548], [3.24, 1.831, 3.017], [9.212, 7.951, 5.221]], "O": [[5.444, 7.446, 7.032], [1.082, 4.097, 4.765], [2.174, 6.215, 0.713], [0.594, 4.365, 0.066], [6.152, 8.95, 2.261], [8.941, 5.817, 8.028], [10.595, 1.932, 3.945], [10.46, 6.658, 1.12], [1.441, 6.57, 4.599], [3.991, 6.937, 9.074], [5.812, 3.023, 7.289], [8.48, 6.007, 10.506], [10.329, 7.775, 6.849], [10.362, 8.228, 3.643], [8.561, 9.372, 0.517], [9.069, 8.78, 8.913], [6.663, 5.011, 9.103], [4.759, 1.238, 8.849], [2.254, 1.816, 4.922], [9.605, 5.804, 4.801], [4.845, 1.591, 5.327], [4.308, 3.829, 9.298], [4.898, 9.464, 9.473], [2.85, 8.104, 7.127], [6.507, 3.464, 4.751], [3.637, 6.379, 2.792], [1.92, 8.346, 2.553], [6.877, 10.567, 4.011], [7.339, 7.386, 5.133], [6.08, 7.493, 10.652], [8.984, 3.528, 9.483], [1.139, 10.069, 7.692], [9.796, 10.626, 2.472], [3.626, 5.659, 6.534], [0.325, 9.555, 0.007], [2.513, 3.008, 1.338], [1.66, 0.619, 2.491], [9.053, 9.975, 5.662], [5.038, 8.672, 4.66], [10.692, 2.153, 1.291], [5.013, 5.223, 0.652], [3.708, 8.252, 0.742], [5.4, 0.687, 0.546], [9.794, 0.46, 9.172], [4.219, 10.674, 3.037], [6.421, 3.103, 10.715], [5.506, 2.605, 2.379], [1.626, 9.21, 5.118], [3.947, 3.905, 3.677], [2.986, 0.08, 10.574], [7.454, 1.379, 6.055], [3.335, 10.611, 6.464], [8.914, 4.43, 1.874], [6.639, 9.629, 6.444], [6.183, 5.281, 3.098], [0.124, 2.321, 6.616], [7.733, 1.46, 1.428], [3.229, 2.474, 7.221], [0.468, 6.543, 9.26], [8.101, 6.916, 2.234], [0.515, 5.407, 6.89], [1.19, 2.119, 9.718]], "Si": [[6.258, 1.94, 1.086], [1.198, 2.861, 0.403], [8.967, 5.911, 1.357], [2.873, 7.272, 1.738], [3.381, 1.401, 6.02], [5.575, 4.405, 10.156], [5.462, 9.733, 3.472], [3.941, 6.935, 7.41], [10.428, 6.485, 7.793], [0.725, 2.514, 5.18], [4.501, 2.688, 8.194], [0.723, 5.959, 0.0], [1.139, 8.113, 4.064], [0.12, 1.065, 2.589], [4.481, 0.194, 10.029], [6.129, 8.212, 5.809], [0.335, 5.456, 5.277], [6.187, 2.352, 5.88], [7.585, 10.583, 5.533], [9.601, 9.828, 10.046], [4.682, 7.985, 10.103], [8.281, 4.953, 9.221], [2.194, 9.469, 6.641], [5.57, 3.863, 3.468]]}}, "structure_relaxed_by_dft": {"cubic_cell_side_angstrom": 10.718, "positions_angstrom": {"Mg": [[3.2, 5.447, 4.679], [6.082, 6.908, 1.857], [7.816, 10.301, 2.087], [9.954, 9.675, 7.37], [7.835, 5.793, 3.977], [7.794, 7.888, 10.026], [3.493, 4.628, 1.705], [8.892, 2.875, 0.718], [2.843, 10.081, 1.659], [10.296, 2.297, 8.465], [10.218, 8.781, 1.734], [1.301, 0.122, 9.528], [3.221, 1.826, 3.007], [9.195, 7.936, 5.206]], "O": [[5.434, 7.424, 7.033], [1.07, 4.077, 4.752], [2.181, 6.205, 0.714], [0.589, 4.359, 0.068], [6.138, 8.929, 2.261], [8.937, 5.815, 8.015], [10.562, 1.919, 3.936], [10.451, 6.649, 1.125], [1.449, 6.556, 4.591], [3.973, 6.914, 9.071], [5.804, 3.038, 7.282], [8.473, 5.996, 10.494], [10.33, 7.77, 6.823], [10.345, 8.211, 3.636], [8.535, 9.344, 0.506], [9.074, 8.749, 8.886], [6.649, 5.023, 9.084], [4.742, 1.25, 8.823], [2.245, 1.799, 4.909], [9.586, 5.799, 4.801], [4.843, 1.598, 5.321], [4.286, 3.846, 9.284], [4.894, 9.446, 9.44], [2.847, 8.075, 7.113], [6.51, 3.464, 4.74], [3.632, 6.366, 2.802], [1.927, 8.337, 2.555], [6.853, 10.548, 4.008], [7.319, 7.383, 5.122], [6.077, 7.479, 10.637], [8.966, 3.519, 9.467], [1.143, 10.047, 7.682], [9.766, 10.593, 2.459], [3.625, 5.62, 6.533], [0.33, 9.525, 0.014], [2.515, 3.002, 1.335], [1.653, 0.614, 2.481], [9.035, 9.952, 5.644], [5.012, 8.659, 4.661], [10.669, 2.147, 1.287], [5.003, 5.233, 0.663], [3.706, 8.245, 0.744], [5.387, 0.685, 0.54], [9.778, 0.454, 9.156], [4.202, 10.661, 3.026], [6.401, 3.11, 10.693], [5.504, 2.6, 2.376], [1.633, 9.2, 5.109], [3.937, 3.89, 3.671], [2.974, 0.075, 10.544], [7.452, 1.384, 6.051], [3.343, 10.593, 6.465], [8.9, 4.415, 1.881], [6.618, 9.621, 6.444], [6.167, 5.285, 3.098], [0.115, 2.291, 6.606], [7.721, 1.452, 1.415], [3.212, 2.488, 7.202], [0.483, 6.549, 9.243], [8.096, 6.914, 2.242], [0.529, 5.394, 6.881], [1.189, 2.11, 9.699]], "Si": [[6.246, 1.938, 1.077], [1.197, 2.855, 0.402], [8.959, 5.901, 1.366], [2.878, 7.261, 1.74], [3.376, 1.401, 6.01], [5.559, 4.418, 10.138], [5.438, 9.716, 3.469], [3.933, 6.902, 7.408], [10.424, 6.482, 7.777], [0.717, 2.496, 5.169], [4.483, 2.705, 8.177], [0.732, 5.951, 10.717], [1.144, 8.101, 4.057], [0.11, 1.053, 2.58], [4.472, 0.196, 9.996], [6.107, 8.2, 5.81], [0.341, 5.444, 5.267], [6.185, 2.36, 5.875], [7.568, 10.569, 5.525], [9.588, 9.8, 10.027], [4.676, 7.971, 10.084], [8.269, 4.949, 9.205], [2.204, 9.448, 6.633], [5.564, 3.857, 3.462]]}}, "run_times": ["melt and quench on the learned potential PET-MAD-S 1.6 (with VASP's single points, to correct its pressure), 6 runs (100 atoms): 4,714 to 4,876 s each on 4 vCPUs (AMD EPYC).", "r²SCAN+rVV10 relaxation in VASP, 6 runs (100 atoms): 342 to 1,594 s each on 16 vCPUs (AMD EPYC).", "r²SCAN response to a field in VASP, 4 runs (100 atoms): 866 to 1,294 s each on 16 vCPUs (AMD EPYC).", "r²SCAN response to a field in VASP (again, by damped steps, as the Born charges had missed their sum rule), 2 runs (100 atoms): 1,289 to 2,583 s each on 16 vCPUs (AMD EPYC).", "r²SCAN+rVV10 force constants in VASP, 4 runs (100 atoms): 325 to 578 s each on 16 vCPUs (AMD EPYC, Intel Xeon).", "r²SCAN+rVV10 elastic constants in VASP, 5 runs (100 atoms): 575 to 1,010 s each on 16 vCPUs (AMD EPYC).", "HSE06 levels in VASP, 4 runs (100 atoms): 136 to 214 s each on 16 vCPUs (AMD EPYC).", "r²SCAN optical spectrum in VASP, 4 runs (100 atoms): 368 to 657 s each on 16 vCPUs (AMD EPYC, Intel Xeon).", "r²SCAN+rVV10 elastic constants in VASP, with no result: 837 s on 16 vCPUs (AMD EPYC)."]}